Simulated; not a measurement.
{"formula": "Ce2P3N7", "space_group": "C2/c", "property": "orbital make-up of the electronic states", "method": {"name": "r²SCAN, with Löwdin's projections of the states", "program": "our DFT code", "known_error": "In our tests on 61 crystals, our DFT code and VASP agreed within 0.05 eV on a centre and 1 point on a share nine times in ten, but another choice of orbitals often changes a share by 10 to 60% of itself, and typically moves a centre by 0.1 eV, or by 0.3 for an early metal's d and 0.7 for a metal's p."}, "notes": ["Our DFT code projects the states on free atoms' orbitals, made orthogonal by Löwdin's method, and our own script averages over energy, so counts and shares are approximate.", "A shell's centre is the mean energy of the middle 80% of its filled states, over all its element's atoms, and its marks are the means around their 10% and 90% points. Its count includes its share of the bonds, so a formally empty shell has one too.", "Energies are from the valence-band top, and states are counted down to −12 eV. A shell may have gaps between its marks, so its centre is a mean and needn't be a level. Weight in a distant band can pull a mark far out, and the centre too.", "The shares of the highest filled and the lowest empty state are means over any states that are degenerate with them. Those within 0.3 eV can differ, since a flatter band nearby can outweigh that state.", "The rest of the states lies in shells that aren't named, such as most elements' outer s, or in no orbital, as between the atoms. Most metals' empty p shells aren't projected on, so their neighbours' counts and shares take in part of that weight.", "The d shell of Ce is wide enough to take in part of the neighbours' states, so its weight in the filled states can be too high.", "These states are calculated without spin–orbit coupling, which would split Ce 4f.", "The remaining notes are on the crystal's structure and ground state.", "r²SCAN leaves the 4f electron of trivalent Ce at the Fermi level, which can make an insulator a metal. A partly filled 4f shell has several states in r²SCAN, and a calculation can end in one that is up to 0.1 eV per atom above the lowest.", "Beside the open 4f shell of trivalent Ce, Eu or Yb, the gap in r²SCAN usually opens at the 4f levels, and was 4 to 8 times too narrow in our tests on five oxides.", "r²SCAN can choose the wrong magnetic order, or give one to a crystal that really has none."], "caution": "Some of these results are doubtful; see the notes after them.", "structure": {"cell": {"a": 7.816, "b": 10.282, "c": 7.803, "beta": 111.24}, "sites": [["Ce", "8f", 0.2255, 0.0405, 0.4803], ["P", "4e", 0, 0.743, 0.25], ["P", "8f", 0.1134, 0.2738, 0.1336], ["N", "4e", 0, 0.3464, 0.25], ["N", "8f", 0.0281, 0.3491, 0.9299], ["N", "8f", 0.1054, 0.1202, 0.1329], ["N", "8f", 0.177, 0.1621, 0.7723]], "relaxed_in": "r²SCAN", "starting_structure": "a calculated one from the Open Quantum Materials Database"}, "values": {"filled_shells": {"Ce 5d": {"electrons_per_atom": 1.3, "centre_eV": -4.85, "lower_mark_eV": -7.7, "upper_mark_eV": -3.0}, "Ce 4f": {"electrons_per_atom": 1.2, "centre_eV": -0.47, "lower_mark_eV": -3.5, "upper_mark_eV": -0.1}, "P 3p": {"electrons_per_atom": 1.3, "centre_eV": -8.07, "lower_mark_eV": -10.7, "upper_mark_eV": -5.2}, "N 2p": {"electrons_per_atom": 4.1, "centre_eV": -5.06, "lower_mark_eV": -8.8, "upper_mark_eV": -2.8}}, "shares_within_0.3_eV_of_the_valence_band_top_percent": {"Ce 4f": 97, "Ce 5d": 1, "N 2p": 1, "the rest": 1}, "shares_within_0.3_eV_of_the_conduction_band_bottom_percent": {"Ce 4f": 91, "Ce 5d": 6, "N 2p": 1, "P 3p": 1, "the rest": 2}, "shares_of_the_highest_filled_state_percent": {"Ce 4f": 98, "N 2p": 2}, "shares_of_the_lowest_empty_state_percent": {"Ce 4f": 76, "Ce 5d": 16, "P 3p": 2, "N 2p": 2, "the rest": 5}, "other_spins_edge_below_the_valence_band_top_eV": 2.14, "other_spins_edge_above_the_conduction_band_bottom_eV": 0.39, "top_and_bottom_have_opposite_spins": false}, "ground_state": {"method": "r²SCAN", "program": "our DFT code", "energy_above_hull_meV_per_atom": 0, "magnetic_order": "ferromagnetic", "kind_of_order_is_decided_in_this_method": false}, "notes_on_the_results": {"notes": ["What a shell has below the lowest energy that is counted, as in the 2s bands of N, O and F, is left out, so its count can be short. That limit may run through a band here, so the marks and centres of P 3p may depend on it.", "The remaining notes are on the crystal's structure and ground state.", "The magnetic order is undecided, since the lowest states are too close to rank with confidence.", "The gap depends on the order: in r²SCAN and on the same k-points, another state, with a net moment of 1.0 μB per formula unit, has a gap that is 0.09 eV wider."]}, "run_times": {"this_property": ["Our DFT code, r²SCAN single point with density of states (24 atoms, 100 k-points, 800-point k-mesh for the density of states, spin-polarised): 3.5 min on 16 vCPUs (Intel Xeon)."]}}